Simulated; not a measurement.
{"formula": "K2AuH", "space_group": "Cmcm", "property": "relaxed structure and formation energy", "method": {"name": "r²SCAN+rVV10", "program": "our DFT code"}, "notes": ["A learned potential took the relaxation's first steps, and DFT finished it. No distortion of lower symmetry was looked for, except any that an order of spins or orbitals brings, so the crystal may be unstable against one.", "The values with spin–orbit coupling rest on a further run, with no atom moved. All the others leave it out. In our tests on six compounds, our DFT code and VASP differed by 0.01 eV per atom on average in the coupling's effect on the formation energy.", "The hull is built from a list of measured and predicted phases of these elements, in the same method. Most of those were relaxed by a learned potential and then loosely by DFT, which in a few left the potential's cell as it was.", "In our tests the cohesive energies of 22 transition metals missed by 0.4 eV per atom on average, and a compound carries its elements' errors in proportion.", "The formation energy leaves out zero-point energy, which matters with so much hydrogen.", "A label such as K1 counts that element's sites, in the structure's order.", "The formation energy is relative to bcc K, fcc Au and H₂ molecules.", "Our list of phases has no other structure of this formula, so none was compared."], "caution": "Some of these results are doubtful; see the notes after them.", "structure": {"cell": {"a": 4.325, "b": 23.187, "c": 4.471}, "sites": [["K", "4c", 0, 0.0763, 0.25], ["K", "4c", 0, 0.3094, 0.25], ["Au", "4c", 0, 0.4618, 0.25], ["H", "4c", 0, 0.1931, 0.25]], "relaxed_in": "r²SCAN+rVV10", "before_relaxation": {"source": "a calculated one from the Alexandria database", "space_group": "Cmcm", "cell": {"a": 4.428, "b": 23.328, "c": 4.543}, "sites": [["K", "4c", 0, 0.0775, 0.25], ["K", "4c", 0, 0.3082, 0.25], ["Au", "4c", 0, 0.4603, 0.25], ["H", "4c", 0, 0.1938, 0.25]]}}, "values": {"formation_energy_eV_per_atom": -0.249, "energy_above_hull_meV_per_atom": 41, "cohesive_energy_eV_per_atom": 2.25, "band_gap_eV": 0.56, "gap_is_direct": true, "least_direct_gap_eV": 0.56, "density_g_per_cm3": 4.09, "volume_Å3_per_atom": 28.03, "magnetic_order": "none", "formation_energy_with_spin_orbit_eV_per_atom": -0.229, "band_gap_with_spin_orbit_eV": 0.61, "least_direct_gap_with_spin_orbit_eV": 0.61, "dimensions_of_bonding": 3, "is_polar": false, "nearest_neighbours_Å": {"K–H": 2.7, "Au–Au": 2.85}, "neighbours": {"K1": "1 H at 2.71 Å and 6 Au (4 at 3.23 and 2 at 3.42 Å)", "K2": "5 H (1 at 2.70 and 4 at 3.11 Å) and 1 Au at 3.53 Å", "Au": "2 Au at 2.85 Å (103° apart) and 7 K (4 at 3.23, 2 at 3.42 and 1 at 3.53 Å)", "H": "6 K (1 at 2.70, 1 at 2.71 and 4 at 3.11 Å) [HK₆ octahedron, uneven bonds]"}, "lowest_mixture_of_other_formulas": [{"formula": "KH", "space_group": "Fm-3m", "share_of_atoms": 0.5, "formation_energy_eV_per_atom": -0.309, "structure_is_from": "the Materials Project"}, {"formula": "K3Au2", "space_group": "C2/c", "share_of_atoms": 0.25, "formation_energy_eV_per_atom": -0.233, "structure_is_from": "our own calculations"}, {"formula": "K2Au3", "space_group": "Immm", "share_of_atoms": 0.25, "formation_energy_eV_per_atom": -0.31, "structure_is_from": "the Materials Project"}], "energy_above_that_mixture_meV_per_atom": 41}, "notes_on_the_results": {"notes": ["With a gap as narrow as this crystal's, r²SCAN+rVV10 can put the wrong valley lowest, as it does in Ge.", "No moments survive from a start with parallel spins.", "The band gap is direct, at a point near k = (0.51, 0, 0). Here k is in the reciprocal axes of the conventional cell.", "At its size, the gap in r²SCAN+rVV10 is typically 20 to 40% too narrow, by our tests, and can be under half the real one."], "on_the_method": {"known_error": "On compounds with a large volume per atom in our tests, it missed measured formation enthalpies by 0.06 eV per atom and volumes by 1.7% on average. Its competing phases and elements may have used any of our builds. Put on one zero, their energies agreed within 0.13 meV per atom in nine of ten, but about one magnetic run in fifty ended in another state."}}, "run_times": {"relaxation_and_ground_state": ["The learned potential PET-MAD, first guess at the structure, which DFT may not use (8 atoms): 5 s on 4 vCPUs (AMD EPYC).", "Our DFT code, r²SCAN+rVV10 single point, 4 runs (8 atoms): from 8 s (60 k-points) to 28 s (243 k-points) on 4 vCPUs (Intel Xeon), summing to 67 s.", "Our DFT code, r²SCAN+rVV10 relaxation (8 atoms, 80 k-points, 5 steps): 18 s on 4 vCPUs (Intel Xeon).", "Our DFT code, r²SCAN+rVV10 single point with band energies (8 atoms, 100 k-points, bands at 125 k-points): 13 s on 16 vCPUs (Intel Xeon).", "Our DFT code, r²SCAN+rVV10 single point with band energies (8 atoms, 100 k-points, bands at 10 k-points): 10 s on 4 vCPUs (Intel Xeon).", "Our DFT code, r²SCAN+rVV10+SOC single point with band energies (8 atoms, 60 k-points, bands at 13 k-points): 7 s on 16 vCPUs (Intel Xeon).", "Together these used 12 vCPU-minutes."]}}